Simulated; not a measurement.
{"formula": "V3Zn2C", "space_group": "P4_132", "property": "plasma frequency and Fermi velocity", "method": {"name": "r²SCAN", "program": "The DFT code and BoltzTraP2 26.3.1", "known_error": "In our tests on 28 metals, its plasma frequencies missed the measured ones by 13% in the median and were mostly too high, most of all in the magnets Fe and FeSn, at 1.7 and 2.6 times the measured."}, "notes": ["BoltzTraP2 interpolated the bands from 204 irreducible k-points. The sums over the Fermi surface are at 300 K, without spin–orbit coupling. The plasma frequency is Drude's, unscreened. All electrons are taken to have one mean free path λ, which isn't calculated. Correlations that make electrons heavier are left out."], "structure": {"cell": {"a": 6.583}, "sites": [["V", "12d", 0.125, 0.2118, 0.4618], ["Zn", "8c", 0.0722, 0.0722, 0.0722], ["C", "4a", 0.375, 0.375, 0.375]], "relaxed_in": "r²SCAN", "starting_structure": "a calculated one from the Alexandria database"}, "values": {"plasma_frequency_eV": 2.67, "rms_fermi_velocity_1e5_m_per_s": 2.53, "resistivity_times_mean_free_path_1e-16_ohm_m2": 18.9}, "ground_state": {"method": "r²SCAN", "program": "dft", "energy_above_hull_meV_per_atom": 9, "magnetic_order": "none"}, "notes_on_the_results": {"notes": ["On their own k-mesh, these sums have 0.51 states per eV and atom at the Fermi level."]}, "run_times": {"this_property": ["r²SCAN single point with band energies, 7 runs (24 atoms, 256 k-points): from 11 s (bands at 19 k-points) to 90 s (bands at 320 k-points) on 16 vCPUs (AMD EPYC), summing to 6.0 min.", "BoltzTraP2, band interpolation and Boltzmann transport, 4 runs (24 atoms, 9 bands): from 2 s (19 irreducible k-points) to 3 s (204 irreducible k-points) on 4 vCPUs (Intel Xeon), summing to 10 s.", "Together these used 97 vCPU-minutes."]}}